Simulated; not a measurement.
{"material": "amorphous Ca₀.₅Si₀.₅O₀.₉₁N₀.₃₉ on GaN", "family": "amorphous insulators on GaN and silicon carbide", "design": {"channel": "GaN", "host": "Si", "guest": "Ca", "share": 0.5, "nitrogen": 0.3}, "what": "one periodic stack of amorphous Ca₀.₅Si₀.₅O₀.₉₁N₀.₃₉ and GaN(0001), with two interfaces", "formula": "Ca27Ga120H18N144O54Si27", "method": "Quenched from the melt with the learned potential PET-MAD, and partly relaxed in r²SCAN with the channel's inner planes held. The barriers use this stack's line-up, HSE06 edges for the channel, and dielectric-dependent PBE0 edges for the vibrating glass. The channel is two mirrored halves, whose backs are capped with hydrogen and face each other across a gap.", "check_against_measurements": {"summary": "Barriers for holes were compared with 18 photoemission values from three groups, mostly of simple oxides on GaN. A change of insulator within one group's values was 0.63 eV off, against 1.03 eV for predicting no change, but among the metal oxides alone it was hardly better than predicting no change. Barriers for electrons failed the same check (1.6 eV off, no better than no change), and oxynitrides, the interface's own dipole and the other properties are unchecked.", "properties": {"barrier for holes": {"bar": "missed, with an error in a change of 0.63 eV, where 0.5 was allowed and predicting no change gives 1.03", "least_change_taken_as_resolved": "0.65 eV"}}, "failed": {"barrier for electrons": "an error in a change of 1.63 eV, against a bar of 0.50 and 1.60 for predicting no change"}}, "known_limit": "Against 12 measured cases on GaN and SiC, ten of this method's conduction edges were within about 0.8 eV, as often high as low. MgO's was about 3 eV too low, and that of an oxide of Al and Ti 1.5 eV too high. So a change in the barrier for electrons between insulators was no better than predicting none.", "caveats": ["By our own rule, a cell is partly crystallised if its cations' strongest Bragg peak is over half a perfect crystal's. Glassy ones have 0.15 to 0.4 of it, and some lie between.", "The hybrid's gaps of these glasses can miss those of real films by about 2 eV either way. Silica's is 9.9 eV against a measured 8.9 (Afanas'ev and Stesmans, 2000), and MgO's barriers on GaN are 2.3 eV for holes and 0.1 for electrons, against a measured 1.2 and 2.8 (Supardan and colleagues, 2019)."], "against_photoemission": "This very pair wasn't compared. In the check's SiO₂ on GaN, the barrier for holes is within 0.1 eV of the median of 2 series of measurements (whose values span 1.2 eV). Nitrogen moves the valence edge, and this design may miss by another amount.", "quench_ps": 13.8, "partly_crystallised": false, "strongest_bragg_peak_of_the_cations": 0.152, "barriers_ev": {"electrons": 2.07, "holes": 0.16}, "r2scan_gap_at_one_k_point_ev": 1.076, "largest_force_left_ev_angstrom": 0.088, "structure_from_learned_potential": {"lattice_angstrom": [[9.567, 5.524, 0.0], [-9.567, 5.524, 0.0], [0.0, 0.0, 49.37]], "sites_fractional": [["Ga", 0.0031, 0.5085, 0.5666], ["Ga", 0.1674, 0.8379, 0.5699], ["Ga", 0.004, 0.0029, 0.5645], ["Ga", 0.1699, 0.3352, 0.569], ["Ga", 0.329, 0.6672, 0.5743], ["Ga", 0.3379, 0.1717, 0.5688], ["Ga", 0.5052, 0.5118, 0.5676], ["Ga", 0.6744, 0.8391, 0.5671], ["Ga", 0.4999, 0.0021, 0.5611], ["Ga", 0.6777, 0.3393, 0.5706], ["Ga", 0.8373, 0.6693, 0.568], ["Ga", 0.8306, 0.1629, 0.5692], ["N", 0.1733, 0.6739, 0.556], ["N", 0.3345, 0.0037, 0.5545], ["N", 0.1726, 0.1715, 0.5545], ["N", 0.3362, 0.5077, 0.5564], ["N", 0.5011, 0.8328, 0.5578], ["N", 0.5086, 0.3427, 0.557], ["N", 0.6714, 0.6735, 0.5546], ["N", 0.8346, 0.0023, 0.5534], ["N", 0.6677, 0.1697, 0.5551], ["N", 0.8351, 0.503, 0.554], ["N", 0.0019, 0.8338, 0.5545], ["N", 0.9984, 0.3345, 0.5564], ["Ga", 0.1684, 0.6681, 0.5165], ["Ga", 0.331, 0.0002, 0.5149], ["Ga", 0.1682, 0.1683, 0.5154], ["Ga", 0.3334, 0.5013, 0.5166], ["Ga", 0.4992, 0.8302, 0.5158], ["Ga", 0.5018, 0.3348, 0.5167], ["Ga", 0.6677, 0.6671, 0.5153], ["Ga", 0.8332, 0.0005, 0.5148], ["Ga", 0.669, 0.1695, 0.5152], ["Ga", 0.8333, 0.5002, 0.5153], ["Ga", 0.0001, 0.8323, 0.5154], ["Ga", 1.0, 0.3334, 0.5164], ["N", 0.0, 0.5, 0.5027], ["N", 0.1667, 0.8333, 0.5027], ["N", 0.0, 0.0, 0.5027], ["N", 0.1667, 0.3333, 0.5027], ["N", 0.3333, 0.6667, 0.5027], ["N", 0.3333, 0.1667, 0.5027], ["N", 0.5, 0.5, 0.5027], ["N", 0.6667, 0.8333, 0.5027], ["N", 0.5, 0.0, 0.5027], ["N", 0.6667, 0.3333, 0.5027], ["N", 0.8333, 0.6667, 0.5027], ["N", 0.8333, 0.1667, 0.5027], ["Ga", 0.0, 0.5, 0.4631], ["Ga", 0.1667, 0.8333, 0.4631], ["Ga", 0.0, 0.0, 0.4631], ["Ga", 0.1667, 0.3333, 0.4631], ["Ga", 0.3333, 0.6667, 0.4631], ["Ga", 0.3333, 0.1667, 0.4631], ["Ga", 0.5, 0.5, 0.4631], ["Ga", 0.6667, 0.8333, 0.4631], ["Ga", 0.5, 0.0, 0.4631], ["Ga", 0.6667, 0.3333, 0.4631], ["Ga", 0.8333, 0.6667, 0.4631], ["Ga", 0.8333, 0.1667, 0.4631], ["N", 0.1667, 0.6667, 0.4501], ["N", 0.3333, 1.0, 0.4501], ["N", 0.1667, 0.1667, 0.4501], ["N", 0.3333, 0.5, 0.4501], ["N", 0.5, 0.8333, 0.4501], ["N", 0.5, 0.3333, 0.4501], ["N", 0.6667, 0.6667, 0.4501], ["N", 0.8333, 1.0, 0.4501], ["N", 0.6667, 0.1667, 0.4501], ["N", 0.8333, 0.5, 0.4501], ["N", 0.0, 0.8333, 0.4501], ["N", 1.0, 0.3333, 0.4501], ["Ga", 0.1667, 0.6667, 0.4105], ["Ga", 0.3333, 1.0, 0.4105], ["Ga", 0.1667, 0.1667, 0.4105], ["Ga", 0.3333, 0.5, 0.4105], ["Ga", 0.5, 0.8333, 0.4105], ["Ga", 0.5, 0.3333, 0.4105], ["Ga", 0.6667, 0.6667, 0.4105], ["Ga", 0.8333, 1.0, 0.4105], ["Ga", 0.6667, 0.1667, 0.4105], ["Ga", 0.8333, 0.5, 0.4105], ["Ga", 0.0, 0.8333, 0.4105], ["Ga", 1.0, 0.3333, 0.4105], ["N", 0.0, 0.5, 0.3975], ["N", 0.1667, 0.8333, 0.3975], ["N", 0.0, 0.0, 0.3975], ["N", 0.1667, 0.3333, 0.3975], ["N", 0.3333, 0.6667, 0.3975], ["N", 0.3333, 0.1667, 0.3975], ["N", 0.5, 0.5, 0.3975], ["N", 0.6667, 0.8333, 0.3975], ["N", 0.5, 0.0, 0.3975], ["N", 0.6667, 0.3333, 0.3975], ["N", 0.8333, 0.6667, 0.3975], ["N", 0.8333, 0.1667, 0.3975], ["Ga", 0.0, 0.5, 0.3579], ["Ga", 0.1667, 0.8333, 0.3579], ["Ga", 0.0, 0.0, 0.3579], ["Ga", 0.1667, 0.3333, 0.3579], ["Ga", 0.3333, 0.6667, 0.3579], ["Ga", 0.3333, 0.1667, 0.3579], ["Ga", 0.5, 0.5, 0.3579], ["Ga", 0.6667, 0.8333, 0.3579], ["Ga", 0.5, 0.0, 0.3579], ["Ga", 0.6667, 0.3333, 0.3579], ["Ga", 0.8333, 0.6667, 0.3579], ["Ga", 0.8333, 0.1667, 0.3579], ["N", 0.1667, 0.6667, 0.3449], ["N", 0.3333, 1.0, 0.3449], ["N", 0.1667, 0.1667, 0.3449], ["N", 0.3333, 0.5, 0.3449], ["N", 0.5, 0.8333, 0.3449], ["N", 0.5, 0.3333, 0.3449], ["N", 0.6667, 0.6667, 0.3449], ["N", 0.8333, 1.0, 0.3449], ["N", 0.6667, 0.1667, 0.3449], ["N", 0.8333, 0.5, 0.3449], ["N", 0.0, 0.8333, 0.3449], ["N", 1.0, 0.3333, 0.3449], ["H", 0.3333, 1.0, 0.3243], ["H", 0.1667, 0.1667, 0.3243], ["H", 0.3333, 0.5, 0.3243], ["H", 0.5, 0.8333, 0.3243], ["H", 0.6667, 0.6667, 0.3243], ["H", 0.6667, 0.1667, 0.3243], ["H", 0.8333, 0.5, 0.3243], ["H", 0.0, 0.8333, 0.3243], ["H", 1.0, 0.3333, 0.3243], ["Ga", 0.0036, 0.5047, 0.0005], ["Ga", 0.1701, 0.832, 0.0073], ["Ga", 0.0202, 0.0028, 0.0005], ["Ga", 0.1704, 0.3377, 0.9989], ["Ga", 0.3419, 0.6692, 0.0001], ["Ga", 0.3139, 0.1501, 0.999], ["Ga", 0.5085, 0.4997, 0.9954], ["Ga", 0.6737, 0.8312, 0.9981], ["Ga", 0.5037, 0.0052, 0.9941], ["Ga", 0.6629, 0.325, 0.0054], ["Ga", 0.8337, 0.6644, 0.0012], ["Ga", 0.8359, 0.1593, 0.0013], ["N", 0.174, 0.667, 0.0145], ["N", 0.3364, 0.9995, 0.0132], ["N", 0.1692, 0.176, 0.0149], ["N", 0.3415, 0.5017, 0.0114], ["N", 0.5083, 0.839, 0.0107], ["N", 0.4918, 0.3235, 0.0104], ["N", 0.667, 0.6636, 0.0132], ["N", 0.8436, 0.993, 0.0123], ["N", 0.6686, 0.162, 0.0135], ["N", 0.8308, 0.4958, 0.0132], ["N", 0.0017, 0.8288, 0.0141], ["N", 0.002, 0.3359, 0.0125], ["Ga", 0.168, 0.6654, 0.054], ["Ga", 0.3366, 0.0023, 0.053], ["Ga", 0.1669, 0.1684, 0.0534], ["Ga", 0.3347, 0.4998, 0.0516], ["Ga", 0.5019, 0.8351, 0.0512], ["Ga", 0.497, 0.3329, 0.0521], ["Ga", 0.6654, 0.6663, 0.0522], ["Ga", 0.8342, 0.9979, 0.0522], ["Ga", 0.6664, 0.1642, 0.053], ["Ga", 0.834, 0.5003, 0.0533], ["Ga", 0.9988, 0.8332, 0.0538], ["Ga", 0.0008, 0.3333, 0.0522], ["N", 0.0, 0.5, 0.0656], ["N", 0.1667, 0.8333, 0.0656], ["N", 0.0, 0.0, 0.0656], ["N", 0.1667, 0.3333, 0.0656], ["N", 0.3333, 0.6667, 0.0656], ["N", 0.3333, 0.1667, 0.0656], ["N", 0.5, 0.5, 0.0656], ["N", 0.6667, 0.8333, 0.0656], ["N", 0.5, 0.0, 0.0656], ["N", 0.6667, 0.3333, 0.0656], ["N", 0.8333, 0.6667, 0.0656], ["N", 0.8333, 0.1667, 0.0656], ["Ga", 0.0, 0.5, 0.1052], ["Ga", 0.1667, 0.8333, 0.1052], ["Ga", 0.0, 0.0, 0.1052], ["Ga", 0.1667, 0.3333, 0.1052], ["Ga", 0.3333, 0.6667, 0.1052], ["Ga", 0.3333, 0.1667, 0.1052], ["Ga", 0.5, 0.5, 0.1052], ["Ga", 0.6667, 0.8333, 0.1052], ["Ga", 0.5, 0.0, 0.1052], ["Ga", 0.6667, 0.3333, 0.1052], ["Ga", 0.8333, 0.6667, 0.1052], ["Ga", 0.8333, 0.1667, 0.1052], ["N", 0.1667, 0.6667, 0.1182], ["N", 0.3333, 1.0, 0.1182], ["N", 0.1667, 0.1667, 0.1182], ["N", 0.3333, 0.5, 0.1182], ["N", 0.5, 0.8333, 0.1182], ["N", 0.5, 0.3333, 0.1182], ["N", 0.6667, 0.6667, 0.1182], ["N", 0.8333, 1.0, 0.1182], ["N", 0.6667, 0.1667, 0.1182], ["N", 0.8333, 0.5, 0.1182], ["N", 0.0, 0.8333, 0.1182], ["N", 1.0, 0.3333, 0.1182], ["Ga", 0.1667, 0.6667, 0.1578], ["Ga", 0.3333, 1.0, 0.1578], ["Ga", 0.1667, 0.1667, 0.1578], ["Ga", 0.3333, 0.5, 0.1578], ["Ga", 0.5, 0.8333, 0.1578], ["Ga", 0.5, 0.3333, 0.1578], ["Ga", 0.6667, 0.6667, 0.1578], ["Ga", 0.8333, 1.0, 0.1578], ["Ga", 0.6667, 0.1667, 0.1578], ["Ga", 0.8333, 0.5, 0.1578], ["Ga", 0.0, 0.8333, 0.1578], ["Ga", 1.0, 0.3333, 0.1578], ["N", 0.0, 0.5, 0.1708], ["N", 0.1667, 0.8333, 0.1708], ["N", 0.0, 0.0, 0.1708], ["N", 0.1667, 0.3333, 0.1708], ["N", 0.3333, 0.6667, 0.1708], ["N", 0.3333, 0.1667, 0.1708], ["N", 0.5, 0.5, 0.1708], ["N", 0.6667, 0.8333, 0.1708], ["N", 0.5, 0.0, 0.1708], ["N", 0.6667, 0.3333, 0.1708], ["N", 0.8333, 0.6667, 0.1708], ["N", 0.8333, 0.1667, 0.1708], ["Ga", 0.0, 0.5, 0.2104], ["Ga", 0.1667, 0.8333, 0.2104], ["Ga", 0.0, 0.0, 0.2104], ["Ga", 0.1667, 0.3333, 0.2104], ["Ga", 0.3333, 0.6667, 0.2104], ["Ga", 0.3333, 0.1667, 0.2104], ["Ga", 0.5, 0.5, 0.2104], ["Ga", 0.6667, 0.8333, 0.2104], ["Ga", 0.5, 0.0, 0.2104], ["Ga", 0.6667, 0.3333, 0.2104], ["Ga", 0.8333, 0.6667, 0.2104], ["Ga", 0.8333, 0.1667, 0.2104], ["N", 0.1667, 0.6667, 0.2234], ["N", 0.3333, 1.0, 0.2234], ["N", 0.1667, 0.1667, 0.2234], ["N", 0.3333, 0.5, 0.2234], ["N", 0.5, 0.8333, 0.2234], ["N", 0.5, 0.3333, 0.2234], ["N", 0.6667, 0.6667, 0.2234], ["N", 0.8333, 1.0, 0.2234], ["N", 0.6667, 0.1667, 0.2234], ["N", 0.8333, 0.5, 0.2234], ["N", 0.0, 0.8333, 0.2234], ["N", 1.0, 0.3333, 0.2234], ["H", 0.3333, 1.0, 0.2441], ["H", 0.1667, 0.1667, 0.2441], ["H", 0.3333, 0.5, 0.2441], ["H", 0.5, 0.8333, 0.2441], ["H", 0.6667, 0.6667, 0.2441], ["H", 0.6667, 0.1667, 0.2441], ["H", 0.8333, 0.5, 0.2441], ["H", 0.0, 0.8333, 0.2441], ["H", 1.0, 0.3333, 0.2441], ["O", 0.4805, 0.5034, 0.8962], ["Si", 0.481, 0.5077, 0.7293], ["Ca", 0.3201, 0.4889, 0.6338], ["O", 0.7199, 0.8373, 0.6076], ["Ca", 0.164, 0.0401, 0.629], ["Ca", 0.9636, 0.3342, 0.9471], ["O", 0.3533, 0.1778, 0.6051], ["N", 0.3285, 0.3765, 0.7113], ["O", 0.7842, 0.882, 0.7454], ["Ca", 0.291, 0.9825, 0.938], ["Si", 0.0325, 0.2836, 0.8825], ["O", 0.869, 0.5433, 0.7254], ["O", 0.7495, 0.6885, 0.918], ["O", 0.9885, 0.007, 0.6012], ["N", 0.917, 0.2002, 0.9095], ["N", 0.3656, 0.3921, 0.8469], ["O", 0.1415, 0.9138, 0.6674], ["Si", 0.6916, 0.6789, 0.6193], ["N", 0.0232, 0.5521, 0.9638], ["Ca", 0.1054, 0.1498, 0.9353], ["Ca", 0.9122, 0.6132, 0.9267], ["O", 0.0151, 0.6912, 0.8622], ["Si", 0.1585, 0.6932, 0.7949], ["Ca", 0.9867, 0.3418, 0.6224], ["N", 0.4955, 0.0339, 0.9577], ["O", 0.3866, 0.1571, 0.7506], ["N", 0.7136, 0.3461, 0.6087], ["Si", 0.8137, 0.2669, 0.8951], ["Si", 0.1337, 0.8273, 0.8456], ["O", 0.362, 0.6208, 0.8656], ["Si", 0.8721, 0.8607, 0.7694], ["N", 0.3344, 0.7804, 0.7897], ["O", 0.9912, 0.1965, 0.7952], ["O", 0.1052, 0.786, 0.8126], ["Ca", 0.4958, 0.0512, 0.8535], ["O", 0.6856, 0.2364, 0.8263], ["Si", 0.4009, 0.28, 0.7725], ["O", 0.1684, 0.3347, 0.9614], ["O", 0.679, 0.8098, 0.9597], ["O", 0.2967, 0.1629, 0.9164], ["Ca", 0.7455, 0.8599, 0.68], ["O", 0.1718, 0.3448, 0.6053], ["Si", 0.3335, 0.0707, 0.7225], ["Si", 0.5005, 0.9167, 0.7908], ["Ca", 0.5308, 0.3292, 0.9144], ["O", 0.8836, 0.1447, 0.6947], ["O", 0.9159, 0.8348, 0.6972], ["Ca", 0.8032, 0.1306, 0.8428], ["O", 0.526, 0.0763, 0.7854], ["O", 0.5333, 0.5601, 0.6065], ["N", 0.0869, 0.6413, 0.762], ["O", 0.5764, 0.4704, 0.7044], ["O", 0.8749, 0.52, 0.6501], ["O", 0.7647, 0.8785, 0.8477], ["N", 0.5481, 0.5169, 0.9577], ["Si", 0.9443, 0.6392, 0.7512], ["Si", 0.6196, 0.2347, 0.7974], ["O", 0.8364, 0.686, 0.9644], ["O", 0.5611, 0.6704, 0.8141], ["Ca", 0.3228, 0.7519, 0.7424], ["O", 0.4156, 0.3715, 0.6583], ["O", 0.7796, 0.3646, 0.9156], ["O", 0.3994, 0.9699, 0.7136], ["Ca", 0.1844, 0.6482, 0.8804], ["N", 0.6759, 0.5052, 0.843], ["Ca", 0.2375, 0.1697, 0.8723], ["O", 0.0267, 0.0014, 0.7718], ["N", 0.8068, 0.1188, 0.6064], ["O", 0.9932, 0.5352, 0.6039], ["Ca", 0.3527, 0.4967, 0.9361], ["Si", 0.3505, 0.4745, 0.8754], ["O", 0.1575, 0.0363, 0.9712], ["Si", 0.4785, 0.0702, 0.6844], ["O", 0.1269, 0.9686, 0.8496], ["Ca", 0.6906, 0.6792, 0.8737], ["O", 0.2855, 0.8545, 0.8556], ["Ca", 0.9436, 0.342, 0.7664], ["N", 0.1072, 0.1282, 0.6906], ["Ca", 0.2317, 0.7873, 0.6376], ["Ca", 0.647, 0.1373, 0.6346], ["O", 0.6842, 0.6773, 0.6517], ["Ca", 0.6632, 0.3375, 0.7329], ["Si", 0.1763, 0.6591, 0.9498], ["O", 0.8001, 0.8661, 0.7981], ["Si", 0.4295, 0.3419, 0.6891], ["Si", 0.1637, 0.2479, 0.7162], ["N", 0.2, 0.3816, 0.8945], ["O", 0.6504, 0.9456, 0.712], ["O", 0.166, 0.9736, 0.7215], ["O", 0.4934, 0.2794, 0.7991], ["N", 0.9375, 0.3609, 0.8699], ["N", 0.4151, 0.1822, 0.6957], ["N", 0.6023, 0.9387, 0.8178], ["Ca", 0.8163, 0.6084, 0.6836], ["O", 0.0812, 0.3206, 0.6603], ["O", 0.1758, 0.8722, 0.6054], ["Si", 0.7403, 0.1233, 0.7078], ["O", 0.0257, 0.1703, 0.8597], ["Si", 0.8589, 0.0072, 0.6169], ["O", 0.8321, 0.1367, 0.9654], ["O", 0.672, 0.1287, 0.8838], ["O", 0.7383, 0.3548, 0.7782], ["O", 0.4761, 0.2425, 0.8663], ["Si", 0.9942, 0.162, 0.6709], ["Ca", 0.5205, 0.3566, 0.6223], ["N", 0.1725, 0.7409, 0.9227], ["N", 0.8103, 0.6406, 0.6062], ["Si", 0.6253, 0.8379, 0.7378], ["Si", 0.5144, 0.3838, 0.8493], ["N", 0.4989, 0.4375, 0.7583], ["O", 0.1049, 0.5466, 0.8116], ["N", 0.8646, 0.7077, 0.7674], ["N", 0.9022, 0.0259, 0.6497], ["O", 0.3212, 0.6723, 0.6114], ["O", 0.3151, 0.6618, 0.9618], ["O", 0.4284, 0.9907, 0.6558], ["Si", 0.6691, 0.8321, 0.8202], ["Ca", 0.3316, 0.574, 0.8205], ["Si", 0.6947, 0.6728, 0.9494], ["Si", 0.0834, 0.172, 0.7729], ["Ca", 0.9906, 0.0144, 0.8261], ["Ca", 0.6727, 0.0083, 0.9365], ["O", 0.2462, 0.2339, 0.7838], ["O", 0.771, 0.2096, 0.7354], ["Si", 0.8455, 0.5126, 0.618], ["Si", 0.0763, 0.9533, 0.6926], ["Ca", 0.8848, 0.487, 0.8388], ["N", 0.6528, 0.1617, 0.6846], ["Ca", 0.6624, 0.5567, 0.7957], ["N", 0.0836, 0.2497, 0.7436], ["N", 0.5135, 0.673, 0.7278], ["O", 0.5551, 0.8866, 0.7609]]}, "structure_after_r2scan": {"lattice_angstrom": [[9.567, 5.524, 0.0], [-9.567, 5.524, 0.0], [0.0, 0.0, 49.37]], "sites_fractional": [["Ga", 0.0008, 0.5087, 0.567], ["Ga", 0.1661, 0.8386, 0.5702], ["Ga", 0.0003, 0.0013, 0.567], ["Ga", 0.1669, 0.3338, 0.5684], ["Ga", 0.3268, 0.6655, 0.5743], ["Ga", 0.3368, 0.1713, 0.569], ["Ga", 0.5013, 0.5071, 0.5673], ["Ga", 0.6708, 0.836, 0.5671], ["Ga", 0.4989, 0.0012, 0.5617], ["Ga", 0.6744, 0.3356, 0.5708], ["Ga", 0.8334, 0.6662, 0.5683], ["Ga", 0.8256, 0.1591, 0.5689], ["N", 0.1711, 0.6736, 0.5563], ["N", 0.3336, 0.0032, 0.5548], ["N", 0.1682, 0.1676, 0.5552], ["N", 0.3337, 0.5059, 0.5562], ["N", 0.4987, 0.8312, 0.5577], ["N", 0.5065, 0.3404, 0.5565], ["N", 0.6683, 0.6708, 0.5547], ["N", 0.8331, 0.9992, 0.5539], ["N", 0.6654, 0.1682, 0.5546], ["N", 0.8328, 0.5016, 0.5542], ["N", 0.9988, 0.8336, 0.5554], ["N", 0.995, 0.3337, 0.5565], ["Ga", 0.1682, 0.6682, 0.5167], ["Ga", 0.3312, 0.0003, 0.5152], ["Ga", 0.1671, 0.1671, 0.5159], ["Ga", 0.3332, 0.5013, 0.5166], ["Ga", 0.4989, 0.8303, 0.516], ["Ga", 0.5017, 0.3345, 0.5166], ["Ga", 0.6675, 0.6668, 0.5154], ["Ga", 0.8338, 0.0002, 0.5151], ["Ga", 0.6684, 0.1692, 0.5151], ["Ga", 0.8329, 0.5001, 0.5155], ["Ga", 0.9997, 0.8329, 0.5161], ["Ga", 0.9993, 0.3335, 0.5165], ["N", 0.0, 0.5, 0.5027], ["N", 0.1667, 0.8333, 0.5027], ["N", 0.0, 0.0, 0.5027], ["N", 0.1667, 0.3333, 0.5027], ["N", 0.3333, 0.6667, 0.5027], ["N", 0.3333, 0.1667, 0.5027], ["N", 0.5, 0.5, 0.5027], ["N", 0.6667, 0.8333, 0.5027], ["N", 0.5, 0.0, 0.5027], ["N", 0.6667, 0.3333, 0.5027], ["N", 0.8333, 0.6667, 0.5027], ["N", 0.8333, 0.1667, 0.5027], ["Ga", 0.0, 0.5, 0.4631], ["Ga", 0.1667, 0.8333, 0.4631], ["Ga", 0.0, 0.0, 0.4631], ["Ga", 0.1667, 0.3333, 0.4631], ["Ga", 0.3333, 0.6667, 0.4631], ["Ga", 0.3333, 0.1667, 0.4631], ["Ga", 0.5, 0.5, 0.4631], ["Ga", 0.6667, 0.8333, 0.4631], ["Ga", 0.5, 0.0, 0.4631], ["Ga", 0.6667, 0.3333, 0.4631], ["Ga", 0.8333, 0.6667, 0.4631], ["Ga", 0.8333, 0.1667, 0.4631], ["N", 0.1667, 0.6667, 0.4501], ["N", 0.3333, 1.0, 0.4501], ["N", 0.1667, 0.1667, 0.4501], ["N", 0.3333, 0.5, 0.4501], ["N", 0.5, 0.8333, 0.4501], ["N", 0.5, 0.3333, 0.4501], ["N", 0.6667, 0.6667, 0.4501], ["N", 0.8333, 1.0, 0.4501], ["N", 0.6667, 0.1667, 0.4501], ["N", 0.8333, 0.5, 0.4501], ["N", 0.0, 0.8333, 0.4501], ["N", 1.0, 0.3333, 0.4501], ["Ga", 0.1667, 0.6667, 0.4105], ["Ga", 0.3333, 1.0, 0.4105], ["Ga", 0.1667, 0.1667, 0.4105], ["Ga", 0.3333, 0.5, 0.4105], ["Ga", 0.5, 0.8333, 0.4105], ["Ga", 0.5, 0.3333, 0.4105], ["Ga", 0.6667, 0.6667, 0.4105], ["Ga", 0.8333, 1.0, 0.4105], ["Ga", 0.6667, 0.1667, 0.4105], ["Ga", 0.8333, 0.5, 0.4105], ["Ga", 0.0, 0.8333, 0.4105], ["Ga", 1.0, 0.3333, 0.4105], ["N", 0.0, 0.5, 0.3975], ["N", 0.1667, 0.8333, 0.3975], ["N", 0.0, 0.0, 0.3975], ["N", 0.1667, 0.3333, 0.3975], ["N", 0.3333, 0.6667, 0.3975], ["N", 0.3333, 0.1667, 0.3975], ["N", 0.5, 0.5, 0.3975], ["N", 0.6667, 0.8333, 0.3975], ["N", 0.5, 0.0, 0.3975], ["N", 0.6667, 0.3333, 0.3975], ["N", 0.8333, 0.6667, 0.3975], ["N", 0.8333, 0.1667, 0.3975], ["Ga", 0.0, 0.5, 0.3579], ["Ga", 0.1667, 0.8333, 0.3579], ["Ga", 0.0, 0.0, 0.3579], ["Ga", 0.1667, 0.3333, 0.3579], ["Ga", 0.3333, 0.6667, 0.3579], ["Ga", 0.3333, 0.1667, 0.3579], ["Ga", 0.5, 0.5, 0.3579], ["Ga", 0.6667, 0.8333, 0.3579], ["Ga", 0.5, 0.0, 0.3579], ["Ga", 0.6667, 0.3333, 0.3579], ["Ga", 0.8333, 0.6667, 0.3579], ["Ga", 0.8333, 0.1667, 0.3579], ["N", 0.1667, 0.6667, 0.3449], ["N", 0.3333, 1.0, 0.3449], ["N", 0.1667, 0.1667, 0.3449], ["N", 0.3333, 0.5, 0.3449], ["N", 0.5, 0.8333, 0.3449], ["N", 0.5, 0.3333, 0.3449], ["N", 0.6667, 0.6667, 0.3449], ["N", 0.8333, 1.0, 0.3449], ["N", 0.6667, 0.1667, 0.3449], ["N", 0.8333, 0.5, 0.3449], ["N", 0.0, 0.8333, 0.3449], ["N", 1.0, 0.3333, 0.3449], ["H", 0.3333, 1.0, 0.3243], ["H", 0.1667, 0.1667, 0.3243], ["H", 0.3333, 0.5, 0.3243], ["H", 0.5, 0.8333, 0.3243], ["H", 0.6667, 0.6667, 0.3243], ["H", 0.6667, 0.1667, 0.3243], ["H", 0.8333, 0.5, 0.3243], ["H", 0.0, 0.8333, 0.3243], ["H", 1.0, 0.3333, 0.3243], ["Ga", 0.9989, 0.5001, 0.9998], ["Ga", 0.1671, 0.8315, 0.0065], ["Ga", 0.0172, 0.0013, 0.0002], ["Ga", 0.1661, 0.3334, 0.9986], ["Ga", 0.3376, 0.6662, 0.9998], ["Ga", 0.3132, 0.1483, 0.9986], ["Ga", 0.5054, 0.5007, 0.9965], ["Ga", 0.6712, 0.8306, 0.9979], ["Ga", 0.4989, 0.0043, 0.9944], ["Ga", 0.6595, 0.3236, 0.0045], ["Ga", 0.8307, 0.6635, 0.0002], ["Ga", 0.8329, 0.1604, 0.0007], ["N", 0.1699, 0.6652, 0.0138], ["N", 0.3329, 0.9981, 0.0138], ["N", 0.1675, 0.1731, 0.0147], ["N", 0.3362, 0.499, 0.0117], ["N", 0.5046, 0.8362, 0.0106], ["N", 0.4898, 0.3233, 0.0107], ["N", 0.6667, 0.6651, 0.0135], ["N", 0.8413, 0.994, 0.0119], ["N", 0.6655, 0.1614, 0.0136], ["N", 0.828, 0.4952, 0.0128], ["N", 0.9981, 0.8271, 0.0139], ["N", 1.0, 0.3338, 0.0127], ["Ga", 0.1677, 0.6654, 0.0534], ["Ga", 0.3358, 0.0019, 0.053], ["Ga", 0.167, 0.1683, 0.0531], ["Ga", 0.3338, 0.4993, 0.0515], ["Ga", 0.5013, 0.8347, 0.0509], ["Ga", 0.4968, 0.3326, 0.0518], ["Ga", 0.6658, 0.6668, 0.0522], ["Ga", 0.8341, 0.9982, 0.0517], ["Ga", 0.6662, 0.1646, 0.0528], ["Ga", 0.8333, 0.5002, 0.0528], ["Ga", 0.9982, 0.8328, 0.0534], ["Ga", 0.0006, 0.3331, 0.052], ["N", 0.0, 0.5, 0.0656], ["N", 0.1667, 0.8333, 0.0656], ["N", 0.0, 0.0, 0.0656], ["N", 0.1667, 0.3333, 0.0656], ["N", 0.3333, 0.6667, 0.0656], ["N", 0.3333, 0.1667, 0.0656], ["N", 0.5, 0.5, 0.0656], ["N", 0.6667, 0.8333, 0.0656], ["N", 0.5, 0.0, 0.0656], ["N", 0.6667, 0.3333, 0.0656], ["N", 0.8333, 0.6667, 0.0656], ["N", 0.8333, 0.1667, 0.0656], ["Ga", 0.0, 0.5, 0.1052], ["Ga", 0.1667, 0.8333, 0.1052], ["Ga", 0.0, 0.0, 0.1052], ["Ga", 0.1667, 0.3333, 0.1052], ["Ga", 0.3333, 0.6667, 0.1052], ["Ga", 0.3333, 0.1667, 0.1052], ["Ga", 0.5, 0.5, 0.1052], ["Ga", 0.6667, 0.8333, 0.1052], ["Ga", 0.5, 0.0, 0.1052], ["Ga", 0.6667, 0.3333, 0.1052], ["Ga", 0.8333, 0.6667, 0.1052], ["Ga", 0.8333, 0.1667, 0.1052], ["N", 0.1667, 0.6667, 0.1182], ["N", 0.3333, 1.0, 0.1182], ["N", 0.1667, 0.1667, 0.1182], ["N", 0.3333, 0.5, 0.1182], ["N", 0.5, 0.8333, 0.1182], ["N", 0.5, 0.3333, 0.1182], ["N", 0.6667, 0.6667, 0.1182], ["N", 0.8333, 1.0, 0.1182], ["N", 0.6667, 0.1667, 0.1182], ["N", 0.8333, 0.5, 0.1182], ["N", 0.0, 0.8333, 0.1182], ["N", 1.0, 0.3333, 0.1182], ["Ga", 0.1667, 0.6667, 0.1578], ["Ga", 0.3333, 1.0, 0.1578], ["Ga", 0.1667, 0.1667, 0.1578], ["Ga", 0.3333, 0.5, 0.1578], ["Ga", 0.5, 0.8333, 0.1578], ["Ga", 0.5, 0.3333, 0.1578], ["Ga", 0.6667, 0.6667, 0.1578], ["Ga", 0.8333, 1.0, 0.1578], ["Ga", 0.6667, 0.1667, 0.1578], ["Ga", 0.8333, 0.5, 0.1578], ["Ga", 0.0, 0.8333, 0.1578], ["Ga", 1.0, 0.3333, 0.1578], ["N", 0.0, 0.5, 0.1708], ["N", 0.1667, 0.8333, 0.1708], ["N", 0.0, 0.0, 0.1708], ["N", 0.1667, 0.3333, 0.1708], ["N", 0.3333, 0.6667, 0.1708], ["N", 0.3333, 0.1667, 0.1708], ["N", 0.5, 0.5, 0.1708], ["N", 0.6667, 0.8333, 0.1708], ["N", 0.5, 0.0, 0.1708], ["N", 0.6667, 0.3333, 0.1708], ["N", 0.8333, 0.6667, 0.1708], ["N", 0.8333, 0.1667, 0.1708], ["Ga", 0.0, 0.5, 0.2104], ["Ga", 0.1667, 0.8333, 0.2104], ["Ga", 0.0, 0.0, 0.2104], ["Ga", 0.1667, 0.3333, 0.2104], ["Ga", 0.3333, 0.6667, 0.2104], ["Ga", 0.3333, 0.1667, 0.2104], ["Ga", 0.5, 0.5, 0.2104], ["Ga", 0.6667, 0.8333, 0.2104], ["Ga", 0.5, 0.0, 0.2104], ["Ga", 0.6667, 0.3333, 0.2104], ["Ga", 0.8333, 0.6667, 0.2104], ["Ga", 0.8333, 0.1667, 0.2104], ["N", 0.1667, 0.6667, 0.2234], ["N", 0.3333, 1.0, 0.2234], ["N", 0.1667, 0.1667, 0.2234], ["N", 0.3333, 0.5, 0.2234], ["N", 0.5, 0.8333, 0.2234], ["N", 0.5, 0.3333, 0.2234], ["N", 0.6667, 0.6667, 0.2234], ["N", 0.8333, 1.0, 0.2234], ["N", 0.6667, 0.1667, 0.2234], ["N", 0.8333, 0.5, 0.2234], ["N", 0.0, 0.8333, 0.2234], ["N", 1.0, 0.3333, 0.2234], ["H", 0.3333, 1.0, 0.2441], ["H", 0.1667, 0.1667, 0.2441], ["H", 0.3333, 0.5, 0.2441], ["H", 0.5, 0.8333, 0.2441], ["H", 0.6667, 0.6667, 0.2441], ["H", 0.6667, 0.1667, 0.2441], ["H", 0.8333, 0.5, 0.2441], ["H", 0.0, 0.8333, 0.2441], ["H", 1.0, 0.3333, 0.2441], ["O", 0.4456, 0.4455, 0.8969], ["Si", 0.4504, 0.4919, 0.7294], ["Ca", 0.3086, 0.4788, 0.6337], ["O", 0.7084, 0.8268, 0.6076], ["Ca", 0.1688, 0.0492, 0.63], ["Ca", 0.9595, 0.3268, 0.943], ["O", 0.3533, 0.1854, 0.6052], ["N", 0.2943, 0.3611, 0.7112], ["O", 0.7596, 0.8631, 0.7458], ["Ca", 0.2728, 0.9631, 0.9384], ["Si", 0.996, 0.2379, 0.8807], ["O", 0.84, 0.5202, 0.725], ["O", 0.7254, 0.6753, 0.9173], ["O", 0.9782, 0.0049, 0.6044], ["N", 0.8835, 0.1637, 0.9084], ["N", 0.3342, 0.3566, 0.8465], ["O", 0.1215, 0.908, 0.667], ["Si", 0.6799, 0.6681, 0.6189], ["N", 0.012, 0.5388, 0.9629], ["Ca", 0.0953, 0.1363, 0.9338], ["Ca", 0.8989, 0.6027, 0.9245], ["O", 0.0041, 0.6492, 0.8645], ["Si", 0.1325, 0.6584, 0.7937], ["Ca", 0.9764, 0.334, 0.6207], ["N", 0.4828, 0.0343, 0.9585], ["O", 0.3501, 0.138, 0.7515], ["N", 0.7098, 0.3395, 0.6088], ["Si", 0.7878, 0.2384, 0.8943], ["Si", 0.1132, 0.7842, 0.8463], ["O", 0.3577, 0.5908, 0.8683], ["Si", 0.8439, 0.8364, 0.7697], ["N", 0.3073, 0.7566, 0.7887], ["O", 0.9551, 0.1696, 0.7964], ["O", 0.0703, 0.7351, 0.814], ["Ca", 0.4839, 0.019, 0.8529], ["O", 0.6619, 0.2131, 0.8251], ["Si", 0.3678, 0.2628, 0.7733], ["O", 0.1593, 0.3204, 0.9611], ["O", 0.6788, 0.8125, 0.9597], ["O", 0.2742, 0.129, 0.9138], ["Ca", 0.7096, 0.8265, 0.6805], ["O", 0.1642, 0.3418, 0.6045], ["Si", 0.3006, 0.052, 0.7234], ["Si", 0.472, 0.8949, 0.7902], ["Ca", 0.5151, 0.2672, 0.9078], ["O", 0.8746, 0.1766, 0.6946], ["O", 0.8891, 0.8122, 0.6957], ["Ca", 0.8068, 0.1246, 0.8322], ["O", 0.4921, 0.0538, 0.786], ["O", 0.5237, 0.5492, 0.6058], ["N", 0.0595, 0.6156, 0.761], ["O", 0.5436, 0.4511, 0.705], ["O", 0.8615, 0.5083, 0.6504], ["O", 0.7264, 0.8382, 0.8477], ["N", 0.5407, 0.5209, 0.9595], ["Si", 0.9177, 0.6164, 0.7506], ["Si", 0.5887, 0.214, 0.7971], ["O", 0.8312, 0.6843, 0.9633], ["O", 0.5237, 0.6403, 0.8135], ["Ca", 0.2974, 0.7316, 0.7419], ["O", 0.3872, 0.3487, 0.6584], ["O", 0.7905, 0.3636, 0.9135], ["O", 0.3714, 0.9547, 0.7144], ["Ca", 0.1838, 0.6275, 0.8822], ["N", 0.6449, 0.4767, 0.843], ["Ca", 0.2105, 0.1288, 0.8703], ["O", 0.9973, 0.9773, 0.7742], ["N", 0.7925, 0.1099, 0.6056], ["O", 0.9892, 0.5354, 0.6043], ["Ca", 0.3473, 0.4763, 0.9364], ["Si", 0.3209, 0.4314, 0.8761], ["O", 0.1515, 0.0293, 0.9711], ["Si", 0.4543, 0.0605, 0.6862], ["O", 0.0973, 0.9198, 0.8507], ["Ca", 0.6338, 0.6417, 0.8743], ["O", 0.2702, 0.8189, 0.8541], ["Ca", 0.9255, 0.3318, 0.7678], ["N", 0.0676, 0.1067, 0.6917], ["Ca", 0.2201, 0.7827, 0.6372], ["Ca", 0.6496, 0.1302, 0.6391], ["O", 0.6615, 0.6534, 0.6511], ["Ca", 0.6349, 0.3145, 0.7329], ["Si", 0.1668, 0.6454, 0.9495], ["O", 0.7649, 0.831, 0.7981], ["Si", 0.3959, 0.3235, 0.6898], ["Si", 0.1305, 0.2287, 0.7172], ["N", 0.1635, 0.3455, 0.8933], ["O", 0.6434, 0.9407, 0.7115], ["O", 0.1336, 0.9526, 0.7215], ["O", 0.4638, 0.2611, 0.7995], ["N", 0.8955, 0.3043, 0.866], ["N", 0.3809, 0.1641, 0.6966], ["N", 0.5772, 0.9155, 0.8167], ["Ca", 0.7918, 0.5849, 0.6841], ["O", 0.0661, 0.2999, 0.6575], ["O", 0.176, 0.8793, 0.6055], ["Si", 0.7243, 0.1191, 0.7094], ["O", 0.998, 0.1256, 0.8589], ["Si", 0.8392, 0.9976, 0.6181], ["O", 0.8213, 0.1432, 0.9649], ["O", 0.6212, 0.1183, 0.8916], ["O", 0.7048, 0.3373, 0.778], ["O", 0.4454, 0.2022, 0.8616], ["Si", 0.9645, 0.1506, 0.6713], ["Ca", 0.5207, 0.3541, 0.625], ["N", 0.1676, 0.7285, 0.9223], ["N", 0.8029, 0.6346, 0.6064], ["Si", 0.6038, 0.8262, 0.7372], ["Si", 0.4832, 0.3488, 0.8468], ["N", 0.4618, 0.4209, 0.759], ["O", 0.0817, 0.5045, 0.8074], ["N", 0.8391, 0.6851, 0.7671], ["N", 0.8495, 0.0122, 0.652], ["O", 0.3158, 0.6696, 0.6115], ["O", 0.3053, 0.6475, 0.9617], ["O", 0.417, 0.984, 0.657], ["Si", 0.6337, 0.8009, 0.82], ["Ca", 0.299, 0.5302, 0.8211], ["Si", 0.6857, 0.6699, 0.9492], ["Si", 0.0526, 0.1474, 0.7749], ["Ca", 0.9501, 0.9528, 0.8287], ["Ca", 0.6606, 0.0063, 0.9364], ["O", 0.2152, 0.2151, 0.7862], ["O", 0.7484, 0.1921, 0.7383], ["Si", 0.8385, 0.5064, 0.6182], ["Si", 0.0481, 0.9369, 0.6923], ["Ca", 0.8515, 0.4569, 0.8404], ["N", 0.6274, 0.1595, 0.6887], ["Ca", 0.636, 0.5346, 0.7955], ["N", 0.0555, 0.2251, 0.7456], ["N", 0.4908, 0.6614, 0.7263], ["O", 0.5291, 0.8729, 0.7597]]}, "definitions": "The barrier for holes is the channel's valence edge less the insulator's, and that for electrons is the insulator's conduction edge less the channel's. By our own rule, the glass's valence edge passes over one filled level for every 20 anions, which in oxides usually puts it 0.2 to 0.7 eV under the highest, and with nitrogen can put it further. Its conduction edge passes over up to as many empty levels that are spread over fewer than ten atoms.", "run_times": ["r²SCAN and HSE06 on the channel's crystal (4 atoms): 11 s on 16 vCPUs (Intel Xeon).", "melt, quench and vibrations of the glass with PET-MAD, 6 runs (120 atoms): 1,123 to 2,894 s each on 4 vCPUs (AMD EPYC, Intel Xeon).", "r²SCAN relaxation of the glass in the DFT code, 6 runs (120 atoms): 176 to 477 s each on 16 vCPUs (Intel Xeon).", "levels of the glass in the DFT code, once with HSE06 and twice with dielectric-dependent PBE0, 6 runs (120 atoms): 323 to 515 s each on 16 vCPUs (Intel Xeon).", "melt and quench of the insulator on the channel with PET-MAD, 10 runs (300 atoms): 971 to 1,404 s each on 16 vCPUs (AMD EPYC, Intel Xeon).", "r²SCAN relaxation of the stack in the DFT code, 10 runs (390 atoms): 422 to 1,479 s each on 16 vCPUs (Intel Xeon)."]}